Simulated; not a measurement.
{"formula": "Ra3Mn2O8", "space_group": "R-3m", "property": "band gap", "method": {"name": "HSE06, without phonons or spin–orbit coupling, but for the values that name the coupling", "program": "dft", "known_error": "In our tests on 44 magnetic insulators of 3d metals, HSE06 missed the measured gap, mostly an edge of absorption, by 0.7 eV on average, and was usually too wide."}, "notes": ["HSE06's band edges were sought on its k-mesh, at points where the ground state's bands lie at or near their edges, and where its own levels pointed to a narrower gap. So a place that symmetry doesn't fix is usually taken from those bands, and is only rough.", "Excitations within a partly filled d shell can absorb light far below this gap.", "That is with the moments along c, and is only an estimate, since a magnet's band edges may be other states in the two methods.", "Coordinates of k are in the reciprocal axes of the conventional cell.", "The remaining notes are on the crystal's structure and ground state.", "Nearly all the compounds of Ra from which the hull is built are copies of like elements' compounds, so a missing competing phase is likelier than usual.", "r²SCAN+U can choose the wrong magnetic order, or give one to a crystal that really has none."], "structure": {"cell": {"a": 5.837, "c": 22.016}, "sites": [["Ra", "3a", 0, 0, 0], ["Ra", "6c", 0, 0, 0.2078], ["Mn", "6c", 0, 0, 0.4074], ["O", "6c", 0, 0, 0.3313], ["O", "18h", 0.1579, 0.8421, 0.5662]], "relaxed_in": "r²SCAN+U (U = 1.7 eV on Mn)", "starting_structure": "a guess, made by putting other elements into another crystal's structure, with its cell estimated from like compounds, by learned potentials and a fit to DFT's volumes"}, "values": {"band_gap_eV": 3.5, "gap_type": "indirect", "valence_top_at": "zone-boundary point k = (0.5, 0, 0.5)", "conduction_bottom_at": "near k = (0, 0.54, 0.54)", "least_direct_gap_eV": 3.54, "least_direct_gap_at": "near k = (0, 0.53, 0.22)", "band_gap_with_spin_orbit_eV": 3.49, "sizes_of_the_largest_moments_within_atomic_spheres_μB": {"Mn": 1.55}}, "ground_state": {"method": "r²SCAN+U", "program": "dft", "energy_above_hull_meV_per_atom": 1, "band_gap_eV": 2.13, "band_gap_with_spin_orbit_eV": 2.13, "magnetic_order": "antiferromagnetic"}, "notes_on_the_results": {"notes": ["The gap with spin–orbit coupling is HSE06's, less the 0.01 eV that the coupling takes from the gap in r²SCAN+U on this structure."]}, "run_times": {"this_property": ["HSE06 single point with band energies (13 atoms, 36 k-points, bands at 4 k-points, spin-polarised): 25 s on 32 vCPUs (AMD EPYC)."]}}